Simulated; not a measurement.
{"series": "The resistance of the Σ99 (771)[1-10] symmetric tilt boundary in cubic conductors", "what_changes": "the conductor, and with it any crystal structure and the boundary's lowest form, such as which element lies on its plane", "about": "These values are gathered from the members' own records, and the series may have further members that aren't given here. A pair of members is compared in the methods that have both. The methods disagree on it if two put it in opposite orders, each by more than any stated margin, and it's otherwise too close to tell if one is within that margin. Signs are counted likewise. A percentage is null where the mean size is within the margin. Agreement between methods doesn't show that they're right.", "quantities": [{"quantity": "the specific resistance at 300 K, in fΩ m²", "methods_and_checks": [{"for": ["Cu (fcc)", "Ag (fcc)", "Al (fcc)", "Rh (fcc)"], "about": "Landauer transmission from plane-wave DFT, in r²SCAN, PBEsol and LAK (the meta-GGA of Lebeda, Aschebrock and Kümmel), across one flat, ordered boundary that r²SCAN relaxed from potentials' proposals. The resistance leaves out the perfect crystals' ballistic one. This method missed its lab check. As a share of what measured polycrystals show for each boundary crossed, which is itself uncertain by up to twofold, the median resistance of clean coincidence boundaries was about 90% in Al, 20% in Cu and 20% in Ni. Against less certain measurements it was about 50% in Au and 80% in Mo. Aluminium's coherent twin resisted 9 times as much as in its one measurement, in each of two programs. Earlier studies by this method missed too, as real boundaries in bulk metals resisted more than the calculated ones."}, {"for": ["Au (fcc)", "Ir (fcc)"], "about": "Landauer transmission from plane-wave DFT, in r²SCAN, PBEsol, LAK (the meta-GGA of Lebeda, Aschebrock and Kümmel) and PBEsol+SOC (with spin–orbit coupling), across one flat, ordered boundary that r²SCAN relaxed from potentials' proposals. The resistance leaves out the perfect crystals' ballistic one. This method missed its lab check. As a share of what measured polycrystals show for each boundary crossed, which is itself uncertain by up to twofold, the median resistance of clean coincidence boundaries was about 90% in Al, 20% in Cu and 20% in Ni. Against less certain measurements it was about 50% in Au and 80% in Mo. Aluminium's coherent twin resisted 9 times as much as in its one measurement, in each of two programs. Earlier studies by this method missed too, as real boundaries in bulk metals resisted more than the calculated ones."}, {"for": ["Co (fcc)"], "about": "The resistance leaves out the perfect crystals' ballistic one. In a magnet each spin's resistance is found alone, and the two are combined in parallel. This method missed its lab check. As a share of what measured polycrystals show for each boundary crossed, which is itself uncertain by up to twofold, the median resistance of clean coincidence boundaries was about 90% in Al, 20% in Cu and 20% in Ni. Against less certain measurements it was about 50% in Au and 80% in Mo. Aluminium's coherent twin resisted 9 times as much as in its one measurement, in each of two programs. Earlier studies by this method missed too, as real boundaries in bulk metals resisted more than the calculated ones."}, {"for": ["Pd (fcc)"], "about": "The resistance leaves out the perfect crystals' ballistic one. This method missed its lab check. As a share of what measured polycrystals show for each boundary crossed, which is itself uncertain by up to twofold, the median resistance of clean coincidence boundaries was about 90% in Al, 20% in Cu and 20% in Ni. Against less certain measurements it was about 50% in Au and 80% in Mo. Aluminium's coherent twin resisted 9 times as much as in its one measurement, in each of two programs. Earlier studies by this method missed too, as real boundaries in bulk metals resisted more than the calculated ones."}, {"for": ["Pt (fcc)"], "about": "The resistance leaves out the perfect crystals' ballistic one. This method missed its lab check. As a share of what measured polycrystals show for each boundary crossed, which is itself uncertain by up to twofold, the median resistance of clean coincidence boundaries was about 90% in Al, 20% in Cu and 20% in Ni. Against less certain measurements it was about 50% in Au and 80% in Mo. Aluminium's coherent twin resisted 9 times as much as in its one measurement, in each of two programs. Earlier studies by this method missed too, as real boundaries in bulk metals resisted more than the calculated ones."}, {"for": ["TiN (rock salt)"], "about": "Landauer transmission from plane-wave DFT, in r²SCAN, PBEsol and LAK (the meta-GGA of Lebeda, Aschebrock and Kümmel), across one flat, ordered boundary that r²SCAN relaxed from potentials' proposals. The resistance leaves out the perfect crystals' ballistic one. We found no usable measurement of the resistance of a boundary or fault in such a compound. On elemental metals' clean boundaries this method missed its lab check, as in earlier studies, since real polycrystals resisted up to several times as much."}], "members": [{"member": "Cu (fcc)", "r²SCAN": 0.082, "PBEsol": 0.081, "LAK": 0.0829}, {"member": "Ag (fcc)", "note": "Few or none of the search's random starts led straight to this form, so a lower one may well exist. The bicrystal in which it was searched was distorted even in its grains' middles, so thicker grains may have another form. An atom moved by 0.2 Å in the last relaxation, so this form differs from the bicrystal's.", "r²SCAN": 0.163, "PBEsol": 0.175, "LAK": 0.157}, {"member": "Al (fcc)", "r²SCAN": 0.258, "PBEsol": 0.232, "LAK": 0.262}, {"member": "Au (fcc)", "note": "Few or none of the search's random starts led straight to this form, so a lower one may well exist. The bicrystal in which it was searched was distorted even in its grains' middles, so thicker grains may have another form.", "r²SCAN": 0.109, "PBEsol": 0.113, "LAK": 0.106, "PBEsol+SOC": 0.121}, {"member": "Co (fcc)"}, {"member": "Ir (fcc)", "note": "In PBEsol+SOC: the program didn't reach its target for the k-points.", "r²SCAN": 0.422, "PBEsol": 0.412, "LAK": 0.444, "PBEsol+SOC": 0.454}, {"member": "Pd (fcc)"}, {"member": "Pt (fcc)"}, {"member": "Rh (fcc)", "note": "Few or none of the search's random starts led straight to this form, so a lower one may well exist.", "r²SCAN": 0.374, "PBEsol": 0.383, "LAK": 0.362}, {"member": "TiN (rock salt)", "note": "Few or none of the search's random starts led straight to this form, so a lower one may well exist. In the transmission's longer slab r²SCAN leaves a force of 0.22 eV/Å on a relaxed atom.", "r²SCAN": 0.496, "PBEsol": 0.491, "LAK": 0.492}]}]}